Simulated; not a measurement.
{"formula": "Pd2Pt5In", "space_group": "Pbam", "property": "orbital make-up of the electronic states", "method": {"name": "r²SCAN, with Löwdin's projections of the states", "program": "our DFT code", "known_error": "In our tests on 61 crystals, our DFT code and VASP agreed within 0.05 eV on a centre and 1 point on a share nine times in ten, but another choice of orbitals often changes a share by 10 to 60% of itself, and typically moves a centre by 0.1 eV, or by 0.3 for an early metal's d and 0.7 for a metal's p."}, "notes": ["Our DFT code projects the states on free atoms' orbitals, made orthogonal by Löwdin's method, and our own script averages over energy, so counts and shares are approximate.", "A shell's centre is the mean energy of the middle 80% of its filled states, over all its element's atoms, and its marks are the means around their 10% and 90% points. Its count includes its share of the bonds, so a formally empty shell has one too.", "Energies are from the Fermi level, and states are counted down to −12 eV, or −17 for In 5s and In 5p. A shell may have gaps between its marks, so its centre is a mean and needn't be a level. Weight in a distant band can pull a mark far out, and the centre too.", "Densities of states are of both spins, and are converged to about 5%, except beside narrow peaks and in dips. Those at the Fermi level are averaged over about 0.1 eV, so beside a steep edge they take in its tail.", "The rest of the states lies in shells that aren't named, such as most elements' outer s, or in no orbital, as between the atoms. Most metals' empty p shells aren't projected on, so their neighbours' counts and shares take in part of that weight.", "These states are calculated without spin–orbit coupling, which would split In 5p and Pt 5d."], "structure": {"cell": {"a": 5.596, "b": 11.242, "c": 3.974}, "sites": [["Pd", "4g", 0.2391, 0.3777, 0], ["Pt", "2b", 0, 0, 0.5], ["Pt", "4g", 0.234, 0.1296, 0], ["Pt", "4h", 0.0165, 0.7489, 0.5], ["In", "2d", 0, 0.5, 0.5]], "relaxed_in": "r²SCAN", "starting_structure": "a calculated one from the Alexandria database"}, "values": {"filled_shells": {"Pd 4d": {"electrons_per_atom": 9.3, "centre_eV": -2.79, "lower_mark_eV": -5.2, "upper_mark_eV": -0.7}, "Pt 5d": {"electrons_per_atom": 9.0, "centre_eV": -3.06, "lower_mark_eV": -5.5, "upper_mark_eV": -0.6}, "In 5s": {"electrons_per_atom": 1.1, "centre_eV": -6.88, "lower_mark_eV": -8.8, "upper_mark_eV": -2.1}, "In 5p": {"electrons_per_atom": 2.1, "centre_eV": -4.4, "lower_mark_eV": -7.0, "upper_mark_eV": -1.5}}, "states_at_the_fermi_level_per_eV_per_atom": 1.15, "mean_states_per_eV_per_atom_in_ranges_from_the_fermi_level": {"−1.5 to 0 eV": 1.32, "−0.3 to 0 eV": 1.44, "0 to 0.3 eV": 0.71, "0 to 1.5 eV": 0.42}, "shares_at_the_fermi_level_percent": {"Pt 5d": 66, "Pd 4d": 27, "In 5p": 1, "In 5s": 1, "the rest": 5}, "states_at_the_fermi_level_per_eV_per_atom_of_its_element": {"Pd 4d": 1.24, "Pt 5d": 1.21, "In 5s": 0.062, "In 5p": 0.12}}, "ground_state": {"method": "r²SCAN", "program": "our DFT code", "energy_above_hull_meV_per_atom": 17, "magnetic_order": "none"}, "notes_on_the_results": {"notes": ["Within 1.5 eV of the Fermi level the density of states, per eV and atom and averaged over about 0.1 eV, is highest (1.53) at the lower end of that range. Within 1.5 eV of the Fermi level it is lowest (0.28) at +1.40 eV."]}, "run_times": {"this_property": ["Our DFT code, r²SCAN single point with density of states (16 atoms, 252 k-points, 1,224-point k-mesh for the density of states): 1.7 min on 16 vCPUs (Intel Xeon)."]}}